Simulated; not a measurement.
{"formula": "La2P4O13", "space_group": "C2/c", "property": "lattice thermal conductivity", "of": {"temperature_K": 300}, "method": {"name": "the phonons' Boltzmann equation with three-phonon, four-phonon and isotope scattering, and wave-like tunnelling between branches, on forces from r²SCAN", "program": "The DFT code, and phono3py 4.13, with our own scripts for the force constants, the four-phonon rates and the isotopes' scattering", "known_error": "In our test of r²SCAN near 300 K on 44 crystals that are bonded in three dimensions, it lay typically 13% above single crystals' measured values and 50% above polycrystals', and one in ten was off by a factor of 2. Our first tests had four-phonon rates from the quartic constants alone. With this record's method, on r²SCAN's or r²SCAN+rVV10's forces from the DFT code, 68 crystals' conductivities near 300 K lay a median of 12% above their measured values, and missed them by a factor of 1.3 on average. Most of those have no molecular ion."}, "notes": ["The crystal is taken as perfectly ordered, and any mixing of its elements on one kind of site, as in a solid solution, would usually lower the conductivity, and greatly if their masses differ widely.", "The conductivity is a mean over directions, for the perfect lattice as it is at 0 K, whether or not that survives to this temperature.", "The force constants were fitted to the forces in 70 randomly displaced supercells, with Born charges found by perturbation theory with r²SCAN.", "The strongest bonds set the cubic forces' share, which says little of a loosely held atom.", "The carriers' medians are weighted by the heat that each mode carries, and that of the free path needn't be the product of the other two. These medians follow whichever modes still carry the heat, so more scattering can raise them.", "Branches are counted from the lowest at each wavevector.", "The phonons' mesh has 126 wavevectors, and a listed mode's share of the heat is that of all its equivalent wavevectors together. The modes nearest Γ also stand for the longer waves that the mesh misses, so their shares, and those of the lowest frequencies, depend on the mesh.", "Tunnelling between branches is in the conductivity, and is left out of the shares of the heat and of the medians.", "Wavevectors q are in the reciprocal axes of the conventional cell.", "The remaining notes are on the crystal's structure and ground state.", "The gap in r²SCAN is typically 20 to 30% too narrow, by our tests."], "caution": "Some of these results are doubtful; see the notes after them.", "values": {"conductivity_W_per_m_K": 2.3, "conductivity_by_axis_W_per_m_K": null, "principal_conductivities_W_per_m_K": null, "isotopically_pure_conductivity_W_per_m_K": 2.3, "conductivity_in_100_nm_grains_W_per_m_K": 1.7, "frequency_below_which_heat_is_carried_in_100_nm_grains_cm-1": {"50%": 55, "90%": 171}, "percent_of_heat_by_the_lowest_three_branches_in_100_nm_grains": 55, "lattice_thermal_diffusivity_mm2_per_s": 1.2, "isochoric_heat_capacity_MJ_per_m3_K": 1.85, "heat_carriers": {"median_free_path_nm": 25, "median_speed_km_per_s": 2.8, "median_lifetime_ps": 8.6, "percent_of_heat_capacity_that_carries_half_the_heat": 0.6}, "frequency_below_which_heat_is_carried_cm-1": {"50%": 50, "90%": 139}, "percent_of_heat_by_frequency_cm-1": {"0 to 50": 49, "50 to 100": 34, "100 to 150": 8, "150 to 200": 3, "200 to 250": 1, "250 to 300": 1, "over 300": 5}, "percent_of_heat_by_branch": {"1": 24, "2": 26, "3": 13, "4": 5, "5": 10, "6": 1, "7 to 114": 20}, "modes_that_carry_the_most_heat": [{"branch": 2, "at": "q = (0, 1/7, 1/3)", "equivalent_wavevectors": 4, "frequency_cm-1": 38, "speed_km_per_s": 3.6, "lifetime_ps": 17, "percent_of_heat": 4.4}, {"branch": 3, "at": "q = (0, 1/7, 0)", "equivalent_wavevectors": 2, "frequency_cm-1": 36, "speed_km_per_s": 5.0, "lifetime_ps": 18, "percent_of_heat": 3.7}, {"branch": 1, "at": "q = (0, 0, 1/3)", "equivalent_wavevectors": 2, "frequency_cm-1": 23, "speed_km_per_s": 3.0, "lifetime_ps": 33, "percent_of_heat": 3.6}, {"branch": 2, "at": "q = (0, 0, 1/3)", "equivalent_wavevectors": 2, "frequency_cm-1": 23, "speed_km_per_s": 2.8, "lifetime_ps": 35, "percent_of_heat": 3.4}, {"branch": 2, "at": "q = (0, 1/7, 0)", "equivalent_wavevectors": 2, "frequency_cm-1": 21, "speed_km_per_s": 3.0, "lifetime_ps": 40, "percent_of_heat": 3.1}, {"branch": 3, "at": "q = (1/3, 0, 0)", "equivalent_wavevectors": 2, "frequency_cm-1": 50, "speed_km_per_s": 4.9, "lifetime_ps": 10, "percent_of_heat": 3.1}, {"branch": 2, "at": "q = (1/3, 1/7, 0)", "equivalent_wavevectors": 4, "frequency_cm-1": 40, "speed_km_per_s": 3.4, "lifetime_ps": 13, "percent_of_heat": 2.9}, {"branch": 5, "at": "q = (1/3, 0, −1/3)", "equivalent_wavevectors": 2, "frequency_cm-1": 63, "speed_km_per_s": 5.1, "lifetime_ps": 8.4, "percent_of_heat": 2.7}], "heat_capacity_weighted_anharmonic_linewidth_percent_of_frequency": 2.0, "cubic_forces_at_classical_thermal_displacements_percent_of_harmonic": 13, "four_phonon_percent_of_heat_carrying_phonons_scattering": 6, "tunnelling_percent_of_conductivity": 14}, "structure": {"cell": {"a": 12.155, "b": 7.043, "c": 13.385, "beta": 105.49}, "sites": [["La", "8f", 0.1875, 0.0049, 0.0512], ["P", "8f", 0.0073, 0.3444, 0.8617], ["P", "8f", 0.2329, 0.487, 0.6591], ["O", "4e", 0, 0.7449, 0.25], ["O", "8f", 0.0008, 0.1784, 0.5685], ["O", "8f", 0.1003, 0.4778, 0.6573], ["O", "8f", 0.1073, 0.4726, 0.8947], ["O", "8f", 0.2001, 0.0088, 0.2296], ["O", "8f", 0.2421, 0.1804, 0.4034], ["O", "8f", 0.2449, 0.3356, 0.0977]], "relaxed_in": "r²SCAN", "starting_structure": "a calculated one from the Alexandria database"}, "ground_state": {"method": "r²SCAN", "program": "dft", "energy_above_hull_meV_per_atom": 10, "magnetic_order": "none"}, "notes_on_the_results": {"notes": ["The isotopes' scattering is by Tamura's formula, with each atom's density of modes from our own sum over 8,771 wavevectors, in place of phono3py's widths.", "The four-phonon rates are our own sum of the golden rule. Beside the quartic constants, their amplitude has the cubic ones in second order, which cancel much of the quartic term where stiff bonds swing.", "Resonances, which the three-phonon rates already count, are subtracted from the four-phonon ones, and a rate that then falls below zero is set to zero.", "The direction of the lowest principal value lies 34° from the normal to b and c.", "The values by direction aren't settled, since the mesh of phonons is too coarse for them.", "The conductivity would be 5% higher without four-phonon scattering, and unchanged in the relaxation-time approximation.", "Our own correction for the longest sound waves, which phono3py's mesh samples poorly, gives 18% of the conductivity.", "The grains' walls are taken to scatter every phonon. The conductivity in grains includes 0.32 W/(m K) of tunnelling, which was calculated again with the walls' scattering added to the modes' widths.", "Tunnelling isn't calculated again for the mean values without four-phonon scattering and with one isotope of each element, but is held at 0.32 W/(m K).", "By the fitted force constants, the lowest optical mode at Γ is 60 cm⁻¹, moving the atoms mostly along a, with 57% of its kinetic energy on La, 28% on O and 15% on P; and the lowest mode of the waves that double the cell, at q = (0, 0, 1/2), is 34 cm⁻¹, with 47% of its kinetic energy on La, 33% on O and 20% on P. Under 40 cm⁻¹ the fit can be off by tens of cm⁻¹, and can hide a weak instability. A mode can be low because its atoms are heavy, so these shares needn't show which atom is held most loosely.", "A separate calculation of its harmonic spectrum, by frozen waves, found no imaginary mode at its own wavevectors.", "The remaining notes are on the crystal's structure and ground state.", "Learned potentials relaxed some other structures of this formula and put them higher, and DFT didn't calculate them, so one may still be lower."]}, "run_times": {"this_property": ["Drawing of randomly displaced supercells: 5 s on 4 vCPUs (Intel Xeon).", "r²SCAN single point, 70 runs: from 7 s (114 atoms, 2 k-points) to 66 s (190 atoms, 4 k-points) on 16 vCPUs, summing to 27 min.", "r²SCAN single point, 4 runs (114 atoms, 1 k-point): 29 to 36 s each on 4 vCPUs (Intel Xeon), summing to 2.2 min.", "r²SCAN DFPT permittivity and Born charges with their ground state (38 atoms, 24 k-points, further k-points of its own for the field's response): 18 s on 16 vCPUs (AMD EPYC).", "phono3py and our own script, phonon Boltzmann transport with three-phonon scattering and randomly sampled four-phonon processes, after a fit of force constants to given forces (38 atoms, 126 three-phonon q-points): 21 min on 16 vCPUs (AMD EPYC).", "Together these used 13 vCPU-hours."]}}